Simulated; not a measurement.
{"material": "amorphous SiO₂/largely crystalline HfO₂ with an oxide layer of Tm", "family": "dipole layers between amorphous silica and largely crystalline hafnia", "design": {"dopant": "Tm", "codopant": null, "share": 50}, "added_cations_1e14_per_cm2": {"Tm": 7.26}, "method": "Learned potentials made this structure. NEP89 quenched the two films, and PET-MAD relaxed them, and then, with every mass set to 25 u, melted the middle of the stack at 5000 K, held it at 3200 K for 4.5 ps, cooled it to 1400 K in 9 ps and then to 100 K, and relaxed it. r²SCAN in our DFT code at 500 eV (PAW, Γ point, dipole correction) then relaxed it for up to 12 steps, towards 0.12 eV/Å. Atoms tagged 0 stayed where the potentials put them, and those tagged 2 moved as one body. The undoped stacks' and crystalline oxides' values were calculated beforehand in our DFT code, with the same PAW files. A threshold shift is the vacuum step of a blank, which is the same stack with a layer of HfO₂, less this stack's. The learned potential is poor for open 4f shells, so it melted Lu in place of Tm, and only the DFT relaxation tells the two apart. There Tm is trivalent, with its 4f electrons held in the core, so their levels are left out of the gap.", "check_against_measurements": "This method missed its check: for six elements, differences between mean shifts were 0.32 V off, where 0.25 was allowed and predicting no change gives 0.44. That supports a large change's direction, and not its size. The other quantities are unchecked. No measured shift was compared for Tm.", "limits": "There is no silicon channel, gate metal or fixed charge, and the layer was put at the interface by hand. The potentials have no explicit long-range electrostatics. PET-MAD's energies favour large dipoles more than r²SCAN's do, so it probably exaggerates differences between layers. The slab's free faces can set its gap. The melt's height is fixed by an assumed volume for each oxide, which the added thickness mostly repeats.", "note": "This is one small glass. Its step scatters from glass to glass by 0.6 to 1.2 V, depending on the layer, so only the mean of many is a prediction. A state's shares are as our DFT code divides it among the atoms, and another division would give other shares.", "caution": "Some of these results are doubtful; see the notes after them.", "zero_of_the_shifts": "The blank only adds HfO₂ to HfO₂, which should shift nothing, yet its vacuum step lies 0.26 ± 0.05 V from that of the stack with no layer, for an unknown cause. So the zero of these shifts is unsure by about that much, and those from the blank were mostly more negative than the measured ones.", "threshold_shift_of_all_cells_V": {"mean": -0.266, "standard_error": 0.083, "cells": 126, "mean_from_the_stack_with_no_layer": -0.01}, "r2SCAN": {"vacuum_step_hafnia_less_silica_eV": -2.174, "slab_gap_eV": 3.934, "highest_filled_state_shares": {"O": 0.95, "Si": 0.01, "Hf": 0.02, "Tm": 0.02}, "lowest_empty_state_shares": {"O": 0.39, "Si": 0.0, "Hf": 0.61, "Tm": 0.0}, "threshold_shift_V": 0.804, "largest_force_left_eV_per_angstrom": 0.067, "dopants": {"Tm": {"effective_coordination_number": 5.1, "oxygen_bond_angstrom": 2.211, "share_of_its_oxygens_on_Si": 0.5, "share_of_its_oxygens_on_Hf": 0.57}}, "Si_O_Si_bridges": 39, "oxygens_on_one_Si": 18, "O_O_bonds": 0}, "structure_from_the_learned_potentials": {"cell_angstrom": [10.5, 10.5, 29.0], "elements": "O O Si O O O O Si Si O O Si O O O Si O O Si Si Si O O Si O O O Si O O Si Si O O O O O Si Si O O O Si Si O O Si O O Si O O O O O O O O O Si O Si Si O O O O Si Si O O Si Hf O O O Hf Hf O O O Hf O Hf O Hf Hf O O Hf Hf O O O O Hf O O O O Hf Hf O Hf Hf O O O O O O O O O Hf Hf Hf Hf O O O O O Hf O O Hf O O O O Hf O O O Hf Hf O O O Hf O O O O Tm Tm O Tm Tm Tm O O Tm O O Tm O Tm O O O O O", "tags": "10001011101011000110110111110011001110110101000100010101111001010000100011221212111121222222212221121212211211221112122212211111111212221122122111111111111111111111", "positions_angstrom": [[0.164, 3.679, 10.355], [0.514, 7.755, 7.947], [7.578, 5.099, 5.985], [5.448, 2.96, 7.339], [0.304, 9.742, 11.791], [6.96, 9.418, 5.768], [9.044, 9.451, 16.177], [0.141, 5.248, 10.592], [2.601, 0.565, 9.416], [1.35, 4.02, 5.401], [1.609, 2.39, 16.076], [0.034, 3.964, 6.385], [1.316, 1.53, 9.633], [5.046, 9.195, 12.866], [3.249, 5.728, 5.631], [6.077, 6.374, 8.239], [7.47, 6.648, 5.411], [9.702, 6.093, 9.567], [0.749, 2.306, 10.968], [3.808, 7.034, 6.395], [5.966, 2.875, 10.62], [6.246, 4.204, 11.591], [5.039, 7.69, 5.566], [9.348, 0.093, 11.757], [1.838, 2.498, 12.135], [8.201, 10.378, 10.51], [7.272, 2.294, 9.755], [6.062, 5.877, 11.428], [6.71, 7.757, 7.672], [0.316, 5.029, 7.577], [7.88, 0.845, 9.22], [5.801, 1.669, 15.656], [4.504, 6.445, 7.769], [2.979, 3.756, 7.472], [9.903, 1.605, 11.562], [2.835, 0.003, 10.924], [10.277, 5.528, 12.112], [4.164, 3.02, 8.296], [1.941, 9.788, 12.114], [8.373, 10.414, 13.012], [4.05, 3.232, 5.148], [1.542, 5.858, 9.85], [5.555, 2.891, 5.733], [9.452, 0.377, 16.802], [9.461, 0.794, 8.579], [3.743, 1.508, 8.705], [9.966, 0.881, 7.05], [2.595, 8.272, 12.097], [0.534, 10.145, 6.737], [2.902, 4.169, 5.881], [2.411, 9.718, 8.476], [6.272, 6.245, 9.85], [6.595, 4.036, 5.221], [6.95, 6.221, 12.721], [0.008, 2.388, 6.773], [5.549, 1.678, 11.592], [4.588, 6.579, 11.766], [3.812, 7.4, 14.158], [8.985, 4.606, 14.364], [0.559, 6.25, 8.588], [9.084, 4.483, 5.82], [4.119, 7.898, 12.614], [1.488, 8.949, 7.391], [4.795, 3.574, 9.685], [8.576, 0.774, 6.24], [6.12, 1.372, 5.558], [6.996, 5.216, 7.52], [7.029, 0.372, 6.494], [10.29, 5.312, 13.69], [2.605, 8.134, 6.505], [6.599, 0.377, 8.118], [6.583, 7.89, 6.048], [1.654, 2.014, 18.215], [3.392, 9.062, 20.095], [6.532, 5.554, 23.844], [1.614, 0.306, 22.038], [4.089, 3.777, 19.778], [2.724, 9.053, 22.319], [5.967, 7.573, 18.702], [9.39, 3.804, 21.839], [5.959, 10.408, 18.857], [9.476, 3.765, 19.65], [8.179, 2.019, 20.165], [7.061, 5.753, 18.086], [4.09, 2.056, 23.808], [1.852, 9.015, 18.303], [0.138, 0.303, 23.425], [4.144, 0.307, 21.844], [9.339, 2.056, 23.799], [2.727, 2.056, 22.328], [7.974, 5.553, 22.316], [9.337, 5.559, 23.795], [6.534, 9.049, 23.844], [2.923, 2.037, 20.159], [1.281, 2.054, 23.852], [5.389, 0.3, 23.428], [4.141, 3.803, 21.844], [0.494, 9.191, 19.904], [8.29, 7.374, 17.81], [6.86, 3.801, 22.037], [4.289, 7.152, 19.68], [5.388, 7.301, 23.422], [0.228, 3.514, 17.969], [5.388, 3.802, 23.429], [7.976, 2.053, 22.321], [5.444, 2.256, 19.683], [3.068, 5.526, 20.242], [1.611, 3.804, 22.038], [6.565, 2.386, 14.414], [4.534, 0.916, 14.924], [9.388, 7.303, 21.832], [6.86, 0.302, 22.034], [8.072, 5.671, 20.033], [3.93, 4.004, 14.475], [6.934, 1.88, 18.378], [0.136, 3.804, 23.427], [6.846, 9.132, 17.493], [2.724, 5.556, 22.322], [1.28, 5.556, 23.846], [9.392, 0.308, 21.837], [0.387, 7.542, 18.11], [4.138, 7.301, 21.838], [6.533, 2.05, 23.848], [4.267, 0.43, 19.739], [8.466, 0.409, 18.173], [0.272, 1.978, 19.816], [9.702, 0.222, 19.828], [5.447, 2.64, 16.94], [2.648, 5.688, 16.242], [7.91, 3.754, 18.214], [5.199, 5.152, 18.769], [0.136, 7.303, 23.419], [8.376, 9.041, 20.187], [1.607, 7.304, 22.027], [4.091, 9.052, 23.794], [7.974, 9.052, 22.314], [10.39, 3.551, 15.924], [0.919, 4.169, 14.167], [6.858, 7.303, 22.026], [1.282, 9.05, 23.844], [9.502, 7.346, 19.646], [9.34, 9.054, 23.789], [4.089, 5.556, 23.799], [2.963, 7.321, 18.294], [0.428, 6.702, 14.223], [1.443, 5.577, 18.055], [2.574, 5.707, 14.253], [0.359, 0.291, 17.726], [4.365, 4.505, 16.522], [6.326, 0.404, 12.986], [6.865, 4.603, 14.11], [10.347, 5.489, 16.536], [2.967, 0.345, 18.173], [10.364, 7.689, 16.041], [6.782, 0.678, 16.508], [2.924, 3.682, 18.145], [3.65, 9.32, 15.166], [6.39, 5.331, 16.182], [2.64, 2.173, 14.042], [1.799, 8.844, 16.27], [0.066, 5.498, 19.769], [5.437, 8.857, 16.28], [2.305, 10.462, 13.569], [9.364, 1.786, 16.049]]}, "structure_after_r2SCAN": {"cell_angstrom": [10.5, 10.5, 29.0], "elements": "O O Si O O O O Si Si O O Si O O O Si O O Si Si Si O O Si O O O Si O O Si Si O O O O O Si Si O O O Si Si O O Si O O Si O O O O O O O O O Si O Si Si O O O O Si Si O O Si Hf O O O Hf Hf O O O Hf O Hf O Hf Hf O O Hf Hf O O O O Hf O O O O Hf Hf O Hf Hf O O O O O O O O O Hf Hf Hf Hf O O O O O Hf O O Hf O O O O Hf O O O Hf Hf O O O Hf O O O O Tm Tm O Tm Tm Tm O O Tm O O Tm O Tm O O O O O", "tags": "10001011101011000110110111110011001110110101000100010101111001010000100011221212111121222222212221121212211211221112122212211111111212221122122111111111111111111111", "positions_angstrom": [[0.028, 3.592, 10.171], [0.514, 7.755, 7.947], [7.578, 5.099, 5.985], [5.448, 2.96, 7.339], [0.307, 9.642, 11.578], [6.96, 9.418, 5.768], [8.961, 9.294, 15.942], [-0.052, 5.151, 10.472], [2.6, 0.57, 9.374], [1.35, 4.02, 5.401], [1.58, 2.253, 15.802], [0.034, 3.964, 6.385], [1.276, 1.483, 9.511], [5.055, 9.072, 12.604], [3.249, 5.728, 5.631], [6.077, 6.374, 8.239], [7.47, 6.648, 5.411], [9.618, 6.085, 9.446], [0.719, 2.286, 10.824], [3.808, 7.034, 6.395], [5.981, 2.858, 10.533], [6.269, 4.153, 11.542], [5.039, 7.69, 5.566], [9.393, 0.025, 11.683], [1.872, 2.543, 11.906], [8.12, 10.434, 10.521], [7.312, 2.35, 9.673], [6.036, 5.826, 11.38], [6.71, 7.757, 7.672], [0.316, 5.029, 7.577], [7.875, 0.872, 9.185], [5.768, 1.507, 15.37], [4.504, 6.445, 7.769], [2.979, 3.756, 7.472], [9.949, 1.542, 11.536], [2.847, 0.033, 10.876], [9.893, 5.322, 11.948], [4.164, 3.02, 8.296], [1.924, 9.704, 11.945], [8.486, 10.269, 12.964], [4.05, 3.232, 5.148], [1.423, 5.798, 9.91], [5.555, 2.891, 5.733], [9.405, 0.228, 16.52], [9.461, 0.794, 8.579], [3.743, 1.508, 8.705], [9.966, 0.881, 7.05], [2.579, 8.204, 11.834], [0.534, 10.145, 6.737], [2.902, 4.169, 5.881], [2.411, 9.718, 8.476], [6.299, 6.24, 9.836], [6.595, 4.036, 5.221], [6.877, 6.188, 12.689], [0.008, 2.388, 6.773], [5.549, 1.611, 11.416], [4.511, 6.425, 11.658], [3.688, 7.361, 13.944], [8.899, 4.427, 14.238], [0.559, 6.25, 8.588], [9.084, 4.483, 5.82], [4.073, 7.817, 12.412], [1.488, 8.949, 7.391], [4.797, 3.608, 9.662], [8.576, 0.774, 6.24], [6.12, 1.372, 5.558], [6.996, 5.216, 7.52], [7.029, 0.372, 6.494], [10.165, 5.151, 13.503], [2.605, 8.134, 6.505], [6.599, 0.377, 8.118], [6.583, 7.89, 6.048], [1.626, 1.862, 17.912], [3.353, 8.914, 19.796], [6.511, 5.41, 23.533], [1.592, 0.162, 21.727], [4.056, 3.627, 19.476], [2.703, 8.908, 22.009], [5.965, 7.422, 18.437], [9.369, 3.66, 21.529], [5.933, 10.267, 18.574], [9.447, 3.611, 19.346], [8.14, 1.878, 19.869], [7.034, 5.605, 17.802], [4.069, 1.912, 23.498], [1.807, 8.86, 18.021], [0.117, 0.158, 23.114], [4.122, 0.162, 21.533], [9.318, 1.911, 23.489], [2.706, 1.911, 22.018], [7.953, 5.409, 22.006], [9.316, 5.414, 23.485], [6.513, 8.904, 23.534], [2.885, 1.888, 19.852], [1.26, 1.91, 23.541], [5.368, 0.156, 23.118], [4.12, 3.658, 21.534], [0.465, 9.058, 19.621], [8.286, 7.202, 17.511], [6.838, 3.657, 21.726], [4.26, 7.002, 19.365], [5.366, 7.156, 23.112], [0.221, 3.373, 17.699], [5.367, 3.658, 23.119], [7.955, 1.908, 22.011], [5.394, 2.111, 19.358], [3.018, 5.383, 19.928], [1.589, 3.66, 21.728], [6.557, 2.16, 14.116], [4.44, 0.813, 14.719], [9.367, 7.158, 21.522], [6.839, 0.158, 21.724], [8.03, 5.517, 19.751], [3.958, 3.905, 14.2], [6.898, 1.742, 18.07], [0.114, 3.659, 23.117], [6.828, 8.986, 17.209], [2.703, 5.411, 22.012], [1.259, 5.412, 23.535], [9.371, 0.163, 21.527], [0.367, 7.382, 17.849], [4.117, 7.157, 21.528], [6.512, 1.906, 23.538], [4.235, 0.28, 19.421], [8.424, 0.281, 17.887], [0.241, 1.825, 19.53], [9.669, 0.079, 19.523], [5.454, 2.524, 16.627], [2.581, 5.522, 15.933], [7.902, 3.608, 17.909], [5.167, 5.016, 18.495], [0.114, 7.159, 23.109], [8.339, 8.894, 19.878], [1.586, 7.16, 21.717], [4.069, 8.907, 23.484], [7.953, 8.908, 22.004], [10.331, 3.404, 15.67], [0.836, 4.034, 13.909], [6.837, 7.158, 21.716], [1.261, 8.906, 23.534], [9.461, 7.192, 19.344], [9.318, 8.91, 23.479], [4.068, 5.412, 23.489], [2.96, 7.184, 17.968], [0.367, 6.544, 13.937], [1.435, 5.425, 17.778], [2.529, 5.573, 13.924], [0.313, 0.147, 17.443], [4.324, 4.391, 16.262], [6.426, 0.231, 12.677], [6.775, 4.41, 13.89], [10.301, 5.345, 16.283], [2.948, 0.189, 17.845], [10.268, 7.508, 15.785], [6.734, 0.51, 16.222], [2.909, 3.533, 17.842], [3.568, 9.234, 14.994], [6.344, 5.197, 15.938], [2.645, 2.067, 13.806], [1.7, 8.695, 16.015], [0.014, 5.349, 19.479], [5.383, 8.71, 16.046], [2.236, 10.352, 13.414], [9.32, 1.638, 15.776]]}, "notes_on_the_results": {"known_limit": "Where our DFT code holds a lanthanide's 4f shell in the core, it uses pslibrary's PAW files with an added f projector. That projector was set by agreement with VASP, so a repeat in VASP isn't wholly independent. "}, "run_times": ["melt and quench of 2 cells with the learned potential PET-MAD, 64 runs (164 atoms): 2,026 to 4,630 s each on 4 vCPUs (AMD EPYC, Intel Xeon).", "r²SCAN relaxation in our DFT code, 127 runs (164 atoms): 117 to 1,345 s each on 16 vCPUs (AMD EPYC, Intel Xeon).", "HSE06 single point in our DFT code, 4 runs (164 atoms): 503 to 930 s each on 16 vCPUs (AMD EPYC, Intel Xeon)."]}